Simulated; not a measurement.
{"formula": "Zr6AuGa", "space_group": "Pm-3", "property": "relaxed structure and formation energy", "method": {"name": "r²SCAN", "program": "our DFT code", "known_error": "On alloys and other crystals with few anions or none in our tests, it missed measured formation enthalpies by 0.05 eV per atom and volumes by 1.5% on average. Its competing phases and elements may have used any of our builds. Put on one zero, their energies agreed within 0.13 meV per atom in nine of ten, but about one magnetic run in fifty ended in another state."}, "notes": ["A learned potential took the relaxation's first steps, and DFT finished it. No distortion of lower symmetry was looked for, except any that an order of spins or orbitals brings, so the crystal may be unstable against one.", "The values with spin–orbit coupling rest on a further run, with no atom moved. All the others leave it out. In our tests on six compounds, our DFT code and VASP differed by 0.01 eV per atom on average in the coupling's effect on the formation energy.", "The hull is built from a list of measured and predicted phases of these elements, in the same method. Most of those were relaxed by a learned potential and then loosely by DFT, which in a few left the potential's cell as it was.", "In our tests the cohesive energies of 22 transition metals missed by 0.4 eV per atom on average, and a compound carries its elements' errors in proportion.", "The states at the Fermi level are averaged over about 0.1 eV.", "The formation energy is relative to ω-Zr (lower in r²SCAN than its usual form), fcc Au and α-Ga.", "Our list of phases has no other structure of this formula, so none was compared."], "values": {"formation_energy_eV_per_atom": -0.367, "energy_above_hull_meV_per_atom": 19, "cohesive_energy_eV_per_atom": 5.42, "band_gap_eV": 0.0, "states_at_fermi_level_per_eV_per_atom": 0.93, "unenhanced_sommerfeld_coefficient_mJ_per_K2_per_mol_of_atoms": 2.19, "density_g_per_cm3": 8.15, "volume_Å3_per_atom": 20.73, "magnetic_order": "none", "formation_energy_with_spin_orbit_eV_per_atom": -0.383, "band_gap_with_spin_orbit_eV": 0.0, "states_at_fermi_level_with_spin_orbit_per_eV_per_atom": 0.93, "dimensions_of_bonding": 3, "is_polar": false, "nearest_neighbours_Å": {"Zr–Zr": 2.73, "Zr–Au": 3.07, "Zr–Ga": 3.07}, "neighbours": {"Zr": "10 Zr (1 at 2.73, 1 at 2.76 and 8 at 3.36 Å), 2 Au at 3.07 Å and 2 Ga at 3.07 Å", "Au": "12 Zr at 3.07 Å [icosahedron]", "Ga": "12 Zr at 3.07 Å [icosahedron]"}, "lowest_mixture_of_other_formulas": [{"formula": "Zr3Au", "space_group": "Pm-3n", "share_of_atoms": 0.5, "formation_energy_eV_per_atom": -0.375, "structure_is_from": "the Materials Project"}, {"formula": "Zr2Ga", "space_group": "I4/mcm", "share_of_atoms": 0.375, "formation_energy_eV_per_atom": -0.53, "structure_is_from": "the Materials Project"}, {"formula": "Zr", "share_of_atoms": 0.125}], "energy_above_that_mixture_meV_per_atom": 19}, "structure": {"cell": {"a": 5.494}, "sites": [["Zr", "6f", 0.2486, 0, 0.5], ["Au", "1a", 0, 0, 0], ["Ga", "1b", 0.5, 0.5, 0.5]], "relaxed_in": "r²SCAN", "before_relaxation": {"source": "a guess, made by putting other elements into a known structure and scaling its cell", "space_group": "Pm-3", "cell": {"a": 5.496}, "sites": [["Zr", "6f", 0.2464, 0, 0.5], ["Au", "1a", 0, 0, 0], ["Ga", "1b", 0.5, 0.5, 0.5]]}}, "notes_on_the_results": {"notes": ["No lower state came from starting with parallel or opposed spins."]}, "run_times": {"relaxation_and_ground_state": ["The learned potential PET-MAD, first guess at the structure, which DFT may not use (8 atoms): 10 s on 4 vCPUs (AMD EPYC).", "Our DFT code, r²SCAN single point, 11 runs (8 atoms): from 5 s (256 k-points, light settings) to 29 s (250 k-points, spin-polarised, light settings) on 4 vCPUs (AMD EPYC), summing to 2.6 min.", "Our DFT code, r²SCAN single point, 6 runs (16 atoms, spin-polarised, light settings): from 11 s (5×5×5 k-mesh) to 21 s (128 k-points) on 16 vCPUs (AMD EPYC), summing to 86 s.", "Our DFT code, r²SCAN relaxation (8 atoms, 250 k-points, 5 steps): 12 s on 4 vCPUs (AMD EPYC).", "Our DFT code, r²SCAN single point with band energies (8 atoms, 250 k-points, bands at 98 k-points): 13 s on 4 vCPUs (AMD EPYC).", "Our DFT code, r²SCAN single point with density of states (8 atoms, 108 k-points, 864-point k-mesh for the density of states): 9 s on 4 vCPUs (AMD EPYC).", "Our DFT code, r²SCAN+SOC single point with density of states (8 atoms, 108 k-points, 864-point k-mesh for the density of states): 7 s on 16 vCPUs (AMD EPYC).", "Together these used 38 vCPU-minutes."]}}